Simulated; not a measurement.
{"formula": "Hf3MnIr2", "space_group": "Cmmm", "property": "plasma frequency and Fermi velocity", "method": {"name": "r²SCAN", "program": "The DFT code and BoltzTraP2 26.3.1", "known_error": "In our tests on 28 metals, its plasma frequencies missed the measured ones by 13% in the median and were mostly too high, most of all in the magnets Fe and FeSn, at 1.7 and 2.6 times the measured."}, "notes": ["BoltzTraP2 interpolated the bands from 822 irreducible k-points. The sums over the Fermi surface are at 300 K, without spin–orbit coupling. The plasma frequency is Drude's, unscreened. All electrons are taken to have one mean free path λ, which isn't calculated. Correlations that make electrons heavier are left out."], "values": {"plasma_frequency_eV": 4.73, "rms_fermi_velocity_1e5_m_per_s": 7.18, "resistivity_times_mean_free_path_1e-16_ohm_m2": 15.9, "lowest_plasma_frequency_eV": 3.38, "highest_plasma_frequency_eV": 6.4, "resistivity_times_mean_free_path_along_best_axis_1e-16_ohm_m2": 8.66, "resistivity_times_mean_free_path_along_worst_axis_1e-16_ohm_m2": 31.4}, "structure": {"cell": {"a": 4.486, "b": 13.406, "c": 3.346}, "sites": [["Hf", "2a", 0, 0, 0], ["Hf", "4i", 0, 0.3376, 0], ["Mn", "2c", 0.5, 0, 0.5], ["Ir", "4j", 0, 0.167, 0.5]], "relaxed_in": "r²SCAN", "starting_structure": "a calculated one, made by putting other elements into a structure from the Materials Project or the Crystallography Open Database and relaxing it with the learned potential PET-OMat"}, "ground_state": {"method": "r²SCAN", "program": "dft", "energy_above_hull_meV_per_atom": 51, "magnetic_order": "none"}, "notes_on_the_results": {"notes": ["The plasma frequency is 6.40 eV along c, 3.83 along a and 3.38 along b, with a root mean square of 4.73. On their own k-mesh, these sums have 0.28 states per eV and atom at the Fermi level.", "The resistivity times λ is 8.66 × 10⁻¹⁶ Ω m² along c, 24.3 along a and 31.4 along b, with a harmonic mean of 15.9."]}, "run_times": {"this_property": ["r²SCAN single point with band energies (6 atoms, 432 k-points, bands at 136 k-points): 13 s on 4 vCPUs (AMD EPYC).", "r²SCAN single point with band energies, 4 runs (6 atoms, 432 k-points): from 9 s (bands at 822 k-points) to 15 s (bands at 320 k-points) on 16 vCPUs, summing to 52 s.", "BoltzTraP2, band interpolation and Boltzmann transport, 3 runs (6 atoms, 6 bands): from 11 s (822 irreducible k-points) to 15 s (336 irreducible k-points) on 4 vCPUs (AMD EPYC), summing to 38 s.", "Together these used 17 vCPU-minutes."]}}